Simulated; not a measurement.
{"formula": "Ba4OF6", "space_group": "P6_3mc", "property": "orbital make-up of the electronic states", "method": {"name": "r²SCAN, with Löwdin's projections of the states", "program": "our DFT code", "known_error": "In our tests on 61 crystals, our DFT code and VASP agreed within 0.05 eV on a centre and 1 point on a share nine times in ten, but another choice of orbitals often changes a share by 10 to 60% of itself, and typically moves a centre by 0.1 eV, or by 0.3 for an early metal's d and 0.7 for a metal's p."}, "notes": ["Our DFT code projects the states on free atoms' orbitals, made orthogonal by Löwdin's method, and our own script averages over energy, so counts and shares are approximate.", "A shell's centre is the mean energy of the middle 80% of its filled states, over all its element's atoms, and its marks are the means around their 10% and 90% points. Its count includes its share of the bonds, so a formally empty shell has one too.", "What a shell has below the lowest energy that is counted, as in the 2s bands of N, O and F, is left out, so its count can be short.", "Energies are from the valence-band top, and states are counted down to −12 eV, or −17 for Ba 5p. A shell may have gaps between its marks, so its centre is a mean and needn't be a level. Weight in a distant band can pull a mark far out, and the centre too.", "The shares of the highest filled and the lowest empty state are means over any states that are degenerate with them. Those within 0.3 eV can differ, since a flatter band nearby can outweigh that state.", "The empty d shell of Ba is projected on for the shares, and not for the counts.", "The d shell of Ba is wide enough to take in part of the neighbours' states, so its weight in the filled states can be too high.", "These states are calculated without spin–orbit coupling, which would split Ba 5p.", "The remaining notes are on the crystal's structure and ground state.", "The gap of a halide in r²SCAN is typically 25 to 35% too narrow, by our tests."], "caution": "Some of these results are doubtful; see the notes after them.", "values": {"filled_shells": {"Ba 5p": {"electrons_per_atom": 5.9, "centre_eV": -10.53, "lower_mark_eV": -10.9, "upper_mark_eV": -9.2}, "O 2p": {"electrons_per_atom": 5.5, "centre_eV": -0.1, "lower_mark_eV": -2.5, "upper_mark_eV": 0.0}, "F 2p": {"electrons_per_atom": 5.8, "centre_eV": -3.08, "lower_mark_eV": -3.6, "upper_mark_eV": -2.6}}, "shares_within_0.3_eV_of_the_valence_band_top_percent": {"O 2p": 76, "Ba 5d": 13, "F 2p": 4, "the rest": 7}, "shares_within_0.3_eV_of_the_conduction_band_bottom_percent": {"Ba 5d": 22, "F 2p": 3, "O 2p": 1, "the rest": 73}, "shares_of_the_highest_filled_state_percent": {"O 2p": 75, "Ba 5d": 12, "F 2p": 6, "the rest": 7}, "shares_of_the_lowest_empty_state_percent": {"Ba 5d": 15, "F 2p": 1, "O 2p": 1, "the rest": 83}}, "structure": {"cell": {"a": 8.822, "c": 6.568}, "sites": [["Ba", "2b", "1/3", "2/3", 0], ["Ba", "6c", 0.1836, 0.8164, 0.4858], ["O", "2b", "1/3", "2/3", 0.3734], ["F", "6c", 0.1502, 0.8498, 0.079], ["F", "6c", 0.4677, 0.5323, 0.7436]], "relaxed_in": "r²SCAN", "starting_structure": "a calculated one from the Alexandria database"}, "ground_state": {"method": "r²SCAN", "program": "our DFT code", "energy_above_hull_meV_per_atom": 55, "magnetic_order": "none"}, "notes_on_the_results": {"notes": ["The highest energy at which Ba 5p holds most of the states is −9.39 eV, and the next band begins 5.65 eV above that.", "The rest of the states lies in shells that aren't named, such as most elements' outer s, or in no orbital, as between the atoms. At the conduction-band bottom it is so large that the named shells are a poor description. Most metals' empty p shells aren't projected on, so their neighbours' counts and shares take in part of that weight.", "The remaining notes are on the crystal's structure and ground state.", "Another structure of this formula, one from the Materials Project in space group P4_2/nmc, lies 30 meV per atom below the crystal."]}, "run_times": {"this_property": ["Our DFT code, r²SCAN single point with density of states, 2 runs (22 atoms, 4×4×4 k-mesh, 576-point k-mesh for the density of states): 44 to 54 s each on 16 vCPUs (AMD EPYC).", "Of these, the runs added for the analysis of the shells (methods run: r²SCAN) used 12 vCPU-minutes.", "Of these, the runs added for the analysis of the band edges (methods run: r²SCAN) used 14 vCPU-minutes.", "A calculation may also rest on runs that weren't added for it."]}}